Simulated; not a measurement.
{"formula": "YAu2In", "space_group": "Fm-3m", "property": "surface energy and work function", "of": {"face": "(1 1 1)", "terminations": ["In, with Au at 1.00 Å beneath it as cut", "Au, with Y at 1.00 Å beneath it as cut"]}, "method": {"name": "r²SCAN on a slab", "program": "dft", "known_error": "In our r²SCAN tests, work functions were 0.2 eV too low on average and up to 0.7 (37 faces of 16 crystals), and five elements' mean surface energies within 21% of measurement; compounds' are untested."}, "notes": ["The surface stress is rough: in our test on one face of a metal, it went from 0.8 to 1.9 N/m with the mesh and the thickness.", "The cut breaks 19.1 Au–In (3.01 Å), 14.3 Au–Au (3.48 Å), 14.3 Y–In (3.48 Å) and 9.6 Y–Au (3.01 Å) bonds per nm², for the two new faces together.", "The slab's two sides differ, so its energy and stress are their means, and any pair of numbers is in the order of the terminations.", "The slab is bare and stoichiometric. A learned potential (PET-OMat) chose its cut and starting positions, from which r²SCAN relaxed it, with its middle held. A reconstruction may have been missed, and no other thickness was tried.", "The values leave out spin–orbit coupling."], "values": {"mean_surface_energy_J_per_m2": 1.07, "work_function_eV": [4.44, 4.21], "mean_tensile_surface_stress_averaged_over_directions_N_per_m": 1.5, "outer_atoms_move_out_from_slab_middle_A": [{"In": -0.16}, {"Au": -0.34}]}, "structure": {"cell": {"a": 6.951}, "sites": [["Y", "4a", 0, 0, 0], ["Au", "8c", 0.25, 0.25, 0.25], ["In", "4b", 0.5, 0.5, 0.5]], "relaxed_in": "r²SCAN", "starting_structure": "a measured one from the Crystallography Open Database", "slab": {"atoms": 16, "thickness_A": 16.1, "surface_cell": {"a": 4.92, "b": 4.91, "gamma": 120.0}}}, "ground_state": {"method": "r²SCAN", "program": "dft", "energy_above_hull_meV_per_atom": 0, "magnetic_order": "none"}, "notes_on_the_results": {"notes": ["Another cut of this face gives 1.07 J/m²."]}, "run_times": {"this_property": ["The learned potential PET-OMat, first guess at the structure, which DFT may not use (4 atoms): 12 s on 4 vCPUs (AMD EPYC).", "The learned potential PET-OMat, screening and relaxations of candidate slabs, 3 runs (at most 112 atoms): from 24 s (1 face) to 79 s (8 faces) on 16 vCPUs, summing to 2.1 min.", "r²SCAN relaxation in a fixed cell, 5 runs (cell with vacuum): from 20 s (16 atoms, 64 k-points, 4 steps) to 54 s (32 atoms, 40 k-points, 5 steps) on 16 vCPUs (AMD EPYC), summing to 2.5 min.", "r²SCAN single point, 5 runs: from 18 s (16 atoms, 121 k-points, cell with vacuum) to 41 s (32 atoms, 77 k-points, cell with vacuum) on 16 vCPUs (AMD EPYC), summing to 2.3 min.", "r²SCAN single point, 4 runs: from 30 s (4 atoms, 2,057 k-points) to 58 s (4 atoms, 2,376 k-points) on 4 vCPUs (AMD EPYC), summing to 2.6 min.", "Together these used 2.0 vCPU-hours.", "These runs were for 5 cuts of its faces together."]}}